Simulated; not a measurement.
{"formula": "In2VO5", "space_group": "Pna2_1", "property": "electric field gradients and quadrupole couplings", "method": {"name": "r²SCAN+U (U = 1 eV on V)", "program": "dft", "known_error": "In our tests on 74 crystals, none a known magnet or with a U, 83 quadrupole couplings lay typically 10% from the measured ones, but small ones can be far off, and in four salts with nearly degenerate d orbitals Fe's Mössbauer splittings were mostly 1.6 to 3 times too large."}, "notes": ["The gradients are for atoms at rest. Vzz is the tensor's principal value of largest size. A coupling is the size of eQVzz/h, for the isotope's tabulated quadrupole moment Q (Stone, IAEA, INDC(NDS)-0833, 2021). A site's number counts its element's sites in the structure's order.", "Spin–orbit coupling is left out, which can move the gradients at and beside In. In our tests it moved some heavy elements' by next to nothing, and Bi's in Bi₂Se₃ by over half.", "The gradients are those of the magnetic state, whose order, uneven filling of the orbitals or slight distortion can give a site a gradient or an asymmetry that the structure's symmetry forbids. Where it makes a site's atoms differ, the largest is given. An NQR line leaves out the hyperfine field of that order, which would split it.", "The remaining notes are on the crystal's structure and ground state.", "r²SCAN+U can choose the wrong magnetic order, or give one to a crystal that really has none.", "A U can give moments to a compound with one d electron that really has none, as it does the metal SrVO₃, and VO₂, whose ions really pair.", "With a U, an order of the d orbitals can distort a crystal far more than it really does."], "caution": "Some of these results are doubtful; see the notes after them.", "values": {"sites": {"In1": {"Vzz_1e21_V_per_m2": 9.89, "asymmetry": 0.09, "Vzz_axis": "at 72° to its shortest bond (to O)", "isotope": "115In", "quadrupole_coupling_size_MHz": 185, "highest_NQR_line_MHz": 30.7}, "In2": {"Vzz_1e21_V_per_m2": 11.2, "asymmetry": 0.65, "Vzz_axis": "at 85° to its shortest bond (to O)", "isotope": "115In", "quadrupole_coupling_size_MHz": 209, "highest_NQR_line_MHz": 33.7}, "V": {"Vzz_1e21_V_per_m2": 5.46, "asymmetry": 0.44, "isotope": "51V", "quadrupole_coupling_size_MHz": 6.87, "highest_NQR_line_MHz": 1.44}, "O1": {"Vzz_1e21_V_per_m2": 1.84, "asymmetry": 0.23, "isotope": "17O", "quadrupole_coupling_size_MHz": 1.14, "highest_NQR_line_MHz": 0.337}, "O2": {"Vzz_1e21_V_per_m2": 2.7, "asymmetry": 0.28, "isotope": "17O", "quadrupole_coupling_size_MHz": 1.67, "highest_NQR_line_MHz": 0.494}, "O3": {"Vzz_1e21_V_per_m2": -1.12, "asymmetry": 0.62, "isotope": "17O", "quadrupole_coupling_size_MHz": 0.691, "highest_NQR_line_MHz": 0.195}, "O4": {"Vzz_1e21_V_per_m2": -0.65, "asymmetry": 0.88, "isotope": "17O", "quadrupole_coupling_size_MHz": 0.4, "highest_NQR_line_MHz": 0.108}, "O5": {"Vzz_1e21_V_per_m2": -6.9, "asymmetry": 0.25, "isotope": "17O", "quadrupole_coupling_size_MHz": 4.27, "highest_NQR_line_MHz": 1.27}}}, "structure": {"cell": {"a": 7.264, "b": 14.917, "c": 3.458}, "sites": [["In", "4a", 0.1, 0.0836, 0], ["In", "4a", 0.1711, 0.7398, 0.0025], ["V", "4a", 0.1078, 0.423, 0.9766], ["O", "4a", 0.0621, 0.1758, 0.5017], ["O", "4a", 0.0686, 0.4531, 0.4974], ["O", "4a", 0.1269, 0.6499, 0.4985], ["O", "4a", 0.1554, 0.9944, 0.4991], ["O", "4a", 0.2395, 0.3224, 0.0089]], "relaxed_in": "r²SCAN+U (U = 1 eV on V)", "starting_structure": "a measured one from the Crystallography Open Database"}, "ground_state": {"method": "r²SCAN+U", "program": "dft", "energy_above_hull_meV_per_atom": 0, "magnetic_order": "ferromagnetic", "kind_of_order_is_decided_in_this_method": false}, "notes_on_the_results": {"notes": ["By Löwdin's projections, In1's p orbital along the axis of Vzz holds 0.36 electrons, and the two across it 0.39 each on average; In2's p orbital along the axis of Vzz holds 0.37 electrons, and the two across it 0.40 each on average. These counts move charge from anions to cations, so they compare only between sites with like neighbours, and to about 0.03 electron. So small an imbalance says little about the gradient.", "Where the asymmetry is near 1, Vzz's sign and axis say little.", "The remaining notes are on the crystal's structure and ground state.", "The crystal's relaxation began in space group Pnma with 32 atoms in the primitive cell, and didn't keep that symmetry.", "The magnetic order is undecided, since the lowest states are too close to rank with confidence.", "The gap depends on the order: in r²SCAN+U and on the same k-points, another state, with opposed spins and no net moment, has a gap that is 0.10 eV wider.", "The electrons with a U may settle in several states, and this is the lowest that a search found in this cell."]}, "run_times": {"this_property": ["r²SCAN+U single point with electric field gradients (32 atoms, 108 k-points, spin-polarised): 41 s on 16 vCPUs (AMD EPYC).", "r²SCAN+U single point (32 atoms, 108 k-points, spin-polarised): 3.2 min on 16 vCPUs (Intel Xeon).", "Together these used 63 vCPU-minutes."]}}